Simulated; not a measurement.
{"title": "Dissociative adsorption, on bare Cu(111): aniline dissociates at a bond to H", "sort": "dissociative adsorption", "process": "Steps of this sort occur in an inhibitor's adsorption for area-selective deposition. These molecules and this surface are one of many combinations that were calculated for comparison, and need not be a working process.", "equation": "aniline → NHPh* + H*", "notation": "A star marks what is bound to the surface.", "surface": "bare Cu(111)", "molecules": ["aniline"], "series": [{"series": "on several surfaces: aniline dissociates at a bond to H", "what_changes": "the surface", "here": "bare Cu(111)"}, {"series": "on bare Cu(111): HY dissociates at a bond to H", "what_changes": "the molecule HY", "here": "aniline"}], "method": {"slab": "The slab was cut from the bulk crystal, with 4 atomic layers. The lowest 2 are held at the bulk's places. The cell has r²SCAN+rVV10's own lattice constants. For this record DFT relaxed all but the 32 held atoms of the slab's 64 (Cu₆₄), in a periodic cell of 10.07 by 10.07 Å at 120° (0.88 nm²) that is 22.5 Å high.", "dft": "Plane-wave PAW DFT in our DFT code, with a cutoff of 510 eV (around which the plane waves fade out), a 4×4 mesh of k-points shifted from Γ by 0.5 and 0.5 of a step, Gaussian smearing of 0.2 eV and a dipole correction. Each gas is one molecule in a box, at the same cutoff. Structures were converged on r²SCAN+rVV10's own forces, to 0.03 eV/Å unless a doubt says otherwise, by our optimiser, in which a learned potential only chooses the next point. Each energy is then a single point with a search for lower electronic states, magnetic ones included. The values in rev-vdW-DF2 and RPBE are such single points on r²SCAN+rVV10's structures, and not those methods' own minima or saddles. RPBE has no dispersion term, so can put a state that dispersion binds, as it does a large adsorbed molecule, far too high.", "search": "Paths were searched with the potential PET-MAD (PET-MAD-S 1.6, learned from r²SCAN without spin), with D3(BJ) added. From 2 choices of reacting atoms it relaxed 224 poses with the bonds half made, tried to climb from 32 of them to saddles, and drove the bonds from 20 other starts, and found 39 paths, repeats included. The choices were of these sorts: over one Cu atom; with the molecule's H brought to a Cu atom bonded to nine Cu, and its N to a Cu atom bonded to nine Cu. A second learned potential made 181 further searches for saddles and relaxed 200 poses of the adsorbed gas. 5 of the lowest paths were then tried in DFT. The record gives one that runs downhill from the gas if there is one, and otherwise the lowest, preferring those without side reactions. Each saddle has a negative curvature in DFT, and was followed down on both sides. A lower path, or another reaction altogether, may exist. Any barrier between the gas and the path's start wasn't searched for in DFT.", "zero_point_terms": "They are harmonic, from the vibrations of 15 atoms at and around the reacting bonds, with all the others held. Each is for r²SCAN+rVV10's own states, and needn't suit a method whose value is between others.", "warnings": "The optimiser's points go through the program's interface for dynamics, which can warn of a trajectory's energy whenever the search jumps to an unrelated structure. A real change of electronic state at a given structure shows against its single point, and is then listed as a doubt."}, "known_errors": ["This sort of step missed our check against measurements. Against 10 barriers from the gas to the dissociation of H₂, CH₄ and NH₃ on elemental metals, derived from experiments, r²SCAN+rVV10 was off by 0.34 eV on average (55% of their mean size), and too low in 9. Of 24 differences over 0.3 eV between those cases, r²SCAN+rVV10 had the right sign in 24, and was off by 0.26 eV (35%) on average. Most of the references are for a rigid face, where ours relaxes. That of H₂ on Ru is on the way in from the gas, where ours is a later saddle. No precursor was checked.", "In 97 random steps of this kind, searched with one potential, a second search with twice the tries found a path more than 0.1 eV lower, or one with no barrier, in 16, where barriers averaged 0.9 eV. Three slower ones hadn't ended, and neither search can find a mechanism that wasn't among its routes.", "On our structures, mostly of non-metals, VASP's single points repeated 133 of r²SCAN+rVV10's barriers to 0.008 eV on average (1% of their mean size), and 159 reaction energies to 0.012 eV (1%). A finer k-mesh moved such values by under 0.01 eV on average (under 1%), and by 0.17 eV at most.", "Energies are electronic ones, extrapolated to no smearing, with no zero-point, thermal or entropy terms and no spin–orbit coupling. They hold for this slab and coverage, and the slab's size wasn't varied for this case."], "reacting_bonds": {"site_and_mechanism": "over one Cu atom", "bonds_to_break": ["H72–N65"], "pairs_that_the_search_drew_together": ["H72–Cu60", "N65–Cu60"]}, "outcome": "One saddle was found on the path.", "values": [{"quantity": "barrier", "definition": "The energy of the saddle less that of the adsorbed complex. The path itself starts 0.03 eV above the latter, and no barrier between those two was calculated.", "eV": {"r²SCAN+rVV10": 1.25, "rev-vdW-DF2": 1.39, "RPBE": 1.79}, "agreement": "The slab's 2 methods with dispersion span 0.14 eV, or 11% of r²SCAN+rVV10's value.", "zero_point_term_to_add_eV": {"r²SCAN+rVV10": -0.29}}, {"quantity": "saddle's energy from the gas", "definition": "The energy of the saddle less that of the reactants apart. It's negative where the saddle lies below the gas's level.", "eV": {"r²SCAN+rVV10": 0.07, "rev-vdW-DF2": 0.54, "RPBE": 2.31}, "agreement": "The slab's 2 methods with dispersion agree on the sign, and span 0.47 eV. RPBE, without dispersion, has the same sign as r²SCAN+rVV10.", "zero_point_term_to_add_eV": {"r²SCAN+rVV10": -0.25}}, {"quantity": "reverse barrier", "definition": "The energy of the saddle less that of the path's end.", "eV": {"r²SCAN+rVV10": 0.69, "rev-vdW-DF2": 0.59, "RPBE": 0.68}, "agreement": "The slab's 2 methods with dispersion span 0.10 eV, or 14% of r²SCAN+rVV10's value.", "zero_point_term_to_add_eV": {"r²SCAN+rVV10": -0.08}}, {"quantity": "largest rise", "definition": "Each method's own largest rise from one state to a later one, between the reactants and the products, among the states that it calculated. In r²SCAN+rVV10 it's from the adsorbed complex to the saddle.", "eV": {"r²SCAN+rVV10": 1.25, "rev-vdW-DF2": 1.39, "RPBE": 2.31}, "agreement": "The slab's 2 methods with dispersion span 0.14 eV, or 11% of r²SCAN+rVV10's value.", "zero_point_term_to_add_eV": {"r²SCAN+rVV10": -0.29}}, {"quantity": "adsorption energy", "definition": "The energy of the adsorbed complex less that of the reactants apart. It's negative where the gas binds, before it reacts. Only places near the reacting sites were searched.", "eV": {"r²SCAN+rVV10": -1.18, "rev-vdW-DF2": -0.86, "RPBE": 0.53}, "agreement": "The slab's 2 methods with dispersion agree on the sign, and span 0.32 eV, or 27% of r²SCAN+rVV10's value. RPBE, without dispersion, has the opposite sign to r²SCAN+rVV10.", "zero_point_term_to_add_eV": {"r²SCAN+rVV10": 0.04}}, {"quantity": "reaction energy", "definition": "The energy of the path's end less that of the reactants apart. It's negative where the step releases energy. The product is the minimum in which this path ends, and may not be the lowest.", "eV": {"r²SCAN+rVV10": -0.62, "rev-vdW-DF2": -0.06, "RPBE": 1.63}, "agreement": "The slab's 2 methods with dispersion agree on the sign, and span 0.56 eV, or 90% of r²SCAN+rVV10's value. RPBE, without dispersion, has the opposite sign to r²SCAN+rVV10.", "zero_point_term_to_add_eV": {"r²SCAN+rVV10": -0.17}}, {"quantity": "reaction energy to the lowest product found", "definition": "The same equation's energy, to the lowest product of a separate search over sites and conformers, which a learned potential proposed and DFT relaxed. No path to that product was calculated. This case's series take this value. Its route or site, before it relaxed: with the molecule's H brought to a Cu atom bonded to nine Cu, and its N to a Cu atom bonded to nine Cu. In it N65 is bonded to H73, C66, Cu59 and Cu58; H72 is bonded to Cu64, Cu61 and Cu60.", "eV": {"r²SCAN+rVV10": -0.79, "rev-vdW-DF2": -0.26, "RPBE": 1.31}, "agreement": "The slab's 2 methods with dispersion agree on the sign, and span 0.53 eV, or 67% of r²SCAN+rVV10's value. RPBE, without dispersion, has the opposite sign to r²SCAN+rVV10."}], "rate_constants": {"about": "log₁₀ of rates in s⁻¹ over one saddle at one site, by harmonic transition-state theory. Each takes its method's energies, and r²SCAN+rVV10's quantum vibrations of the atoms that the zero-point terms cover, with those under 50 cm⁻¹ raised to that. The spread is that of the methods with dispersion. It isn't the whole error, since tunnelling, other paths, anharmonic motion and the other atoms' entropy are left out. None is given where a barrier is too low for the theory, or from a molecule that the method binds by under 3kT. They haven't been checked against measurements, and aren't rates of growth or etching.", "tables": [{"of": "From the gas over the saddle. It's for a free site and an ideal gas at 1 Torr, and holds while adsorbed molecules mostly desorb again. None is given where they would mostly fill the site.", "rates": [{"celsius": 100, "log10_per_second": {"r²SCAN+rVV10": null, "rev-vdW-DF2": -4.5, "RPBE": -28.5}}, {"celsius": 200, "log10_per_second": {"r²SCAN+rVV10": 1.5, "rev-vdW-DF2": -3.5, "RPBE": -22.4}, "spread_in_decades": 5.0}, {"celsius": 300, "log10_per_second": {"r²SCAN+rVV10": 1.3, "rev-vdW-DF2": -2.8, "RPBE": -18.4}, "spread_in_decades": 4.1}, {"celsius": 400, "log10_per_second": {"r²SCAN+rVV10": 1.2, "rev-vdW-DF2": -2.3, "RPBE": -15.6}, "spread_in_decades": 3.5}]}, {"of": "From the adsorbed complex over the saddle. The molecule can desorb instead, so this doesn't rank gases by how readily they react.", "rates": [{"celsius": 100, "log10_per_second": {"r²SCAN+rVV10": -0.8, "rev-vdW-DF2": -2.8, "RPBE": null}, "spread_in_decades": 2.0}, {"celsius": 200, "log10_per_second": {"r²SCAN+rVV10": 2.1, "rev-vdW-DF2": 0.5, "RPBE": null}, "spread_in_decades": 1.6}, {"celsius": 300, "log10_per_second": {"r²SCAN+rVV10": 3.9, "rev-vdW-DF2": 2.6, "RPBE": null}, "spread_in_decades": 1.3}, {"celsius": 400, "log10_per_second": {"r²SCAN+rVV10": 5.2, "rev-vdW-DF2": 4.1, "RPBE": null}, "spread_in_decades": 1.1}]}, {"of": "Backwards from the path's end over the saddle.", "rates": [{"celsius": 100, "log10_per_second": {"r²SCAN+rVV10": 4.1, "rev-vdW-DF2": 5.4, "RPBE": 4.2}, "spread_in_decades": 1.3}, {"celsius": 200, "log10_per_second": {"r²SCAN+rVV10": 5.9, "rev-vdW-DF2": 6.9, "RPBE": 6.0}, "spread_in_decades": 1.0}, {"celsius": 300, "log10_per_second": {"r²SCAN+rVV10": 7.1, "rev-vdW-DF2": 7.9, "RPBE": 7.2}, "spread_in_decades": 0.8}, {"celsius": 400, "log10_per_second": {"r²SCAN+rVV10": 8.0, "rev-vdW-DF2": 8.7, "RPBE": 8.0}, "spread_in_decades": 0.7}]}]}, "states": {"about": "All of these are r²SCAN+rVV10's, unless a key names another method. An atom's number is its place in the cell, and a bonded neighbour is any atom within about 1.3 times the sum of the covalent radii, which at a saddle can be a mere contact. Energies count from the surface before the step, with any arriving gas far away. An imaginary wavenumber is from DFT's curvature along a direction that the optimiser's model gave, so its size is a lower limit. Where a molecule has no bound empty level, its LUMO is a state of its box. A d band's centre is taken from 10 eV below the Fermi level to 5 eV above. The dipole is the whole cell's, and is positive where its positive end is on top.", "in_order": [{"state": "the surface before the step", "is": "a minimum", "bonded_neighbours_Å": {"Cu60": "9 Cu at 2.50 to 2.52"}, "bader_charges_e": {"Cu60": -0.03}, "work_function_eV": 4.93, "d_band_centres_from_the_fermi_level_eV": {"Cu60": -2.64}, "dipole_e_Å": 0.0}, {"state": "the arriving gas", "is": "a molecule of C₆H₇N", "lengths_Å": {"H72–N65": 1.01}, "bonded_neighbours_Å": {"N65": "H72 1.01, H73 1.01, C66 1.39", "H72": "N65 1.01"}, "bader_charges_e": {"N65": -1.15, "H72": 0.39}, "homo_lumo_gap_eV": {"r²SCAN+rVV10": 4.29}}, {"state": "the adsorbed complex", "is": "a minimum off the path, the lowest that was found with the gas whole, which may lie at another site", "energy_eV": -1.18, "lengths_Å": {"H72–N65": 1.01, "N65–Cu60": 2.22, "C71–Cu56": 2.78}, "bonded_neighbours_Å": {"Cu56": "9 Cu at 2.48 to 2.58", "Cu60": "N65 2.22, 9 Cu at 2.52 to 2.58", "N65": "H72 1.01, H73 1.01, C66 1.41, Cu60 2.22", "C71": "H78 1.09, C70 1.39, C66 1.40", "H72": "N65 1.01"}, "bader_charges_e": {"Cu56": 0.02, "Cu60": 0.12, "N65": -1.15, "C71": -0.05, "H72": 0.41, "sum over the atoms from the gas": 0.05}, "work_function_eV": 3.68, "dipole_e_Å": 0.62}, {"state": "the path's start", "is": "a minimum", "energy_eV": -1.15, "lengths_Å": {"H72–N65": 1.01, "H72–Cu60": 2.84, "N65–Cu60": 2.94}}, {"state": "the saddle", "is": "a saddle", "energy_eV": 0.07, "lengths_Å": {"H72–N65": 1.62, "H72–Cu60": 1.78, "N65–Cu60": 2.47}, "imaginary_wavenumber_per_cm": 1067, "bonded_neighbours_Å": {"Cu60": "H72 1.78, 9 Cu at 2.47 to 2.59", "N65": "H73 1.02, C66 1.34", "H72": "Cu60 1.78"}, "bader_charges_e": {"Cu60": 0.12, "N65": -1.12, "H72": -0.03, "sum over the atoms from the gas": -0.46}, "work_function_eV": 4.13, "dipole_e_Å": 0.4, "other_bonds_since_the_reactants": "Cu51–C69, Cu55–C71 and Cu56–C67 formed"}, {"state": "the path's end", "is": "a minimum", "energy_eV": -0.62, "lengths_Å": {"H72–N65": 3.02, "H72–Cu60": 1.78, "N65–Cu60": 2.03}, "bonded_neighbours_Å": {"Cu60": "H72 1.78, N65 2.03, 9 Cu at 2.52 to 2.70", "N65": "H73 1.02, C66 1.37, Cu60 2.03", "H72": "Cu64 1.69, Cu59 1.70, Cu60 1.78"}, "bader_charges_e": {"Cu60": 0.3, "N65": -1.17, "H72": -0.3, "sum over the atoms from the gas": -0.79}, "work_function_eV": 4.03, "dipole_e_Å": 0.45, "other_bonds_since_the_reactants": "Cu56–C66, Cu59–H72 and Cu64–H72 formed"}]}, "structures": {"about": "Positions in Å of the reacting groups and the atoms that hold them, with the vacuum along +z. The slab is periodic in its plane, so two bonded atoms may be printed a cell apart. The minima and saddles are r²SCAN+rVV10's.", "the path's start": "Cu51 2.48 1.44 12.20; Cu55 5.06 1.44 12.19; Cu56 3.76 3.68 12.18; Cu59 7.56 1.45 12.12; Cu60 6.31 3.65 12.10; Cu64 8.80 3.64 12.13; N65 6.22 3.59 15.04; C66 5.04 2.92 14.85; C67 3.82 3.61 14.77; C68 2.61 2.91 14.70; C69 2.59 1.51 14.66; C70 3.81 0.82 14.70; C71 5.03 1.51 14.76; H72 7.07 3.11 14.79; H73 6.23 4.57 14.80; H74 3.81 4.70 14.86; H75 1.68 3.47 14.71; H76 1.66 0.97 14.70; H77 3.82 -0.26 14.71; H78 5.96 0.96 14.86", "the saddle": "Cu51 2.47 1.44 12.22; Cu55 5.07 1.39 12.19; Cu56 3.76 3.71 12.22; Cu59 7.59 1.46 12.15; Cu60 6.32 3.65 12.14; Cu64 8.80 3.62 12.18; N65 6.54 3.39 14.59; C66 5.30 2.90 14.49; C67 4.09 3.68 14.45; C68 2.83 3.07 14.48; C69 2.70 1.66 14.44; C70 3.88 0.88 14.43; C71 5.15 1.47 14.39; H72 7.47 2.98 13.33; H73 6.54 4.41 14.64; H74 4.17 4.75 14.65; H75 1.95 3.68 14.62; H76 1.74 1.20 14.66; H77 3.80 -0.20 14.54; H78 6.03 0.86 14.59", "the path's end": "Cu51 2.52 1.43 12.22; Cu55 5.03 1.40 12.10; Cu56 3.76 3.68 12.12; Cu59 7.57 1.45 12.17; Cu60 6.30 3.64 12.42; Cu64 8.80 3.63 12.17; N65 5.09 4.10 13.99; C66 3.93 3.46 14.36; C67 2.75 4.13 14.78; C68 1.58 3.44 15.05; C69 1.53 2.05 14.95; C70 2.69 1.34 14.61; C71 3.88 2.03 14.30; H72 7.70 2.82 13.16; H73 5.07 5.07 14.30; H74 2.78 5.22 14.86; H75 0.70 3.99 15.34; H76 0.62 1.51 15.17; H77 2.71 0.26 14.66; H78 4.82 1.48 14.24"}, "run_times": ["search for the step's paths with the learned potential PET-MAD and D3(BJ) (78 atoms): 2,537 s on 16 vCPUs (AMD EPYC).", "first guesses at the step's saddles with the learned potential PET-MAD and D3(BJ) (78 atoms): 196 s on 16 vCPUs (Intel Xeon).", "searches for saddles and their ends with a learned potential, and not DFT, 3 runs (78 atoms): 32 to 109 s each on one shared H100.", "turning groups about their bonds, with no energies: 2 s on 4 vCPUs (AMD EPYC).", "relaxations with a learned potential, and not DFT, 2 runs (78 atoms): 40 to 43 s each on one shared H100.", "checks of the proposed structures with the learned potential PET-MAD and D3(BJ), 2 runs (78 atoms): 18 to 204 s each on 8 vCPUs (AMD EPYC).", "r²SCAN+rVV10 relaxation in our DFT code, with the learned potential PET-MAD choosing the steps, 7 runs (64 to 78 atoms): 60 to 445 s each on 16 vCPUs (AMD EPYC).", "r²SCAN+rVV10 single point in our DFT code, with a search for lower electronic states, 10 runs (64 to 78 atoms): 388 to 1,297 s each on 16 vCPUs (AMD EPYC).", "r²SCAN+rVV10 relaxation of a molecule in our DFT code, with the learned potential PET-MAD choosing the steps (14 atoms): 29 s on 8 vCPUs (AMD EPYC).", "r²SCAN+rVV10 single point of a molecule in our DFT code, with a search for lower electronic states (14 atoms): 40 s on 8 vCPUs (AMD EPYC).", "r²SCAN+rVV10 search for saddles and their ends in our DFT code, with the learned potential PET-MAD choosing the steps (78 atoms): 3,491 s on 16 vCPUs (AMD EPYC).", "search for the lowest product with the learned potential PET-MAD and D3(BJ) (78 atoms): 746 s on 16 vCPUs (AMD EPYC).", "rev-vdW-DF2 single point in our DFT code, with a search for lower electronic states, 2 runs (64 to 78 atoms): 186 to 500 s each on 16 vCPUs (AMD EPYC).", "RPBE single point in our DFT code, with a search for lower electronic states, 2 runs (64 to 78 atoms): 213 to 487 s each on 16 vCPUs (AMD EPYC).", "rev-vdW-DF2 single point of a molecule in our DFT code, with a search for lower electronic states (14 atoms): 44 s on 8 vCPUs (Intel Xeon).", "RPBE single point of a molecule in our DFT code, with a search for lower electronic states (14 atoms): 23 s on 8 vCPUs (Intel Xeon).", "rev-vdW-DF2 single points on 3 structures in our DFT code, with a search for lower electronic states (78 atoms): 1,275 s on 16 vCPUs (AMD EPYC).", "RPBE single points on 3 structures in our DFT code, with a search for lower electronic states (78 atoms): 1,257 s on 16 vCPUs (AMD EPYC).", "r²SCAN+rVV10 force constants by finite differences in our DFT code, 4 runs (64 to 78 atoms): 154 to 4,286 s each on 16 vCPUs (AMD EPYC).", "r²SCAN+rVV10 force constants by finite differences in our DFT code (14 atoms): 558 s on 8 vCPUs (Intel Xeon)."]}